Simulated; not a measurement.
{"formula": "ZrV2", "space_group": "Imma", "property": "the elastic constants, and the bulk, shear and Young's moduli, in HSE06+D3", "method": {"name": "small strains in HSE06, starting from the crystal as relaxed in HSE06+D3", "program": "dft", "run_in": "HSE06+D3", "as_run": ["There are no elastic constants in HSE06+D3. It has moments and next to no gap there, and r²SCAN doesn't end in one state on the two k-meshes, so it can't correct for the coarse one."], "in_general": "The crystal is relaxed in HSE06, with D3 dispersion if its ground state is in HSE06+D3 or has layers, chains or molecules, and strained slightly along each independent direction, in its magnetic order. Each cell's atoms are relaxed on a coarse k-mesh, and r²SCAN's change of stress on a fine one corrects for that, except in magnetic, correlated or nearly gapless insulators. The moduli are Hill's means at 0 K. The DFT code relaxes the crystal and each strained cell's atoms, and gives the stresses. Our own scripts combine them and fit the constants."}, "structure": {"cell": {"a": 4.876, "b": 5.217, "c": 7.756}, "sites": [["Zr", "4e", 0, 0.25, 0.626], ["V", "4a", 0, 0, 0], ["V", "4c", 0.25, 0.25, 0.25]], "relaxed_in": "HSE06+D3", "starting_structure": "a measured one from the Crystallography Open Database"}, "values": {"bulk_modulus_in_HSE06+D3_in_GPa": null, "shear_modulus_in_HSE06+D3_in_GPa": null, "Young's_modulus_in_HSE06+D3_in_GPa": null}, "notes_on_the_results": {"notes": ["There are no elastic constants in HSE06+D3. It has moments and next to no gap there, and r²SCAN doesn't end in one state on the two k-meshes, so it can't correct for the coarse one."], "on_the_method": {"caveats": ["Its ground state is ferrimagnetic by opposed spins, unequal in size or number, on sites that are all alike in the starting structure."]}}}